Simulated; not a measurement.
{"series": "A molecule breaks one of a surface atom's bonds (the proton's relay: none; the surface: Si(100)-(2×1), with one Cl on each dimer atom; the site: 1; the bond: to *Si (a back bond); the atom's end groups: Cl; the atom's bonds to the solid: 3; the reacting element: Ge)", "what_changes": "the etchant", "about": "These values are gathered from the members' own records, and the series may have further members that aren't given here. A pair of members is compared in the methods that have both. The methods disagree on it if two put it in opposite orders, each by more than any stated margin, and it's otherwise too close to tell if one is within that margin. Signs are counted likewise. A percentage is null where the mean size is within the margin. Agreement between methods doesn't show that they're right.", "quantities": [{"quantity": "the adsorption energy, in eV", "methods_and_checks": ["Plane-wave PAW DFT on slabs in the DFT code, with no zero-point terms. A learned potential proposed the structures, r²SCAN+rVV10 converged them, and any other method is a single point on those. Where 17 saddles from the same search were set against experiments, mostly for small molecules on silicon and metals, r²SCAN+rVV10's energy from the gas was off by 0.38 eV on average (70% of their mean size), and too low in 16. Against seven measured activation energies of eliminations from silanes, halodisilanes and germanes in the gas, r²SCAN+rVV10 with zero-point terms was off by 0.18 eV on average (8%), and missed our mark on the changes between like reactions (0.28 eV off, or about 100% of their mean size). On those molecules ωB97M-V (7%) and CCSD(T) (5%) met our marks. The highest step of one atom's removal didn't predict the measured activation energies of eight whole etches of Si and SiO₂, and missed our mark. Three of those, all by halogens or their atoms, had a stage for which no path to a stable product was found, and the other five were off by 0.8 eV on average (about 80%). RPBE has no dispersion term, so can put a state that dispersion binds, as it does a large adsorbed molecule, far too high. The methods' agreement is therefore also counted without it."], "members": [{"member": "Cl₂", "note": "Its own record lists a doubt. A search for the etchant's first reaction there has a record of its own.", "r²SCAN+rVV10": -0.2, "HSE06-D3(BJ)": -0.19, "rev-vdW-DF2": -0.17, "RPBE": 0.11, "ωB97M-V": -0.18}, {"member": "HCl", "note": "Its own record lists a doubt.", "r²SCAN+rVV10": -0.18, "HSE06-D3(BJ)": -0.18, "rev-vdW-DF2": -0.16, "RPBE": 0.05, "ωB97M-V": -0.17}], "agreement": {"margin": 0.03, "all methods but RPBE": {"on_each_member's_sign": {"agree": 2, "disagree": 0}, "on_each_pair's_order": {"agree": 0, "disagree": 0, "too_close_to_tell": 1}}, "all methods": {"on_each_member's_sign": {"agree": 0, "disagree": 2}, "on_each_pair's_order": {"agree": 0, "disagree": 0, "too_close_to_tell": 1}}, "HSE06-D3(BJ) against r²SCAN+rVV10": {"on_each_member's_sign": {"agree": 2, "disagree": 0}, "on_each_pair's_order": {"agree": 0, "disagree": 0, "too_close_to_tell": 1}, "mean_difference": 0.005, "mean_absolute_difference_as_percent_of_the_mean_size": 2.6, "mean_absolute_difference_in_changes_between_members_as_percent_of_their_mean_size": null}, "rev-vdW-DF2 against r²SCAN+rVV10": {"on_each_member's_sign": {"agree": 2, "disagree": 0}, "on_each_pair's_order": {"agree": 0, "disagree": 0, "too_close_to_tell": 1}, "mean_difference": 0.025, "mean_absolute_difference_as_percent_of_the_mean_size": 13.2, "mean_absolute_difference_in_changes_between_members_as_percent_of_their_mean_size": null}, "ωB97M-V against r²SCAN+rVV10": {"on_each_member's_sign": {"agree": 2, "disagree": 0}, "on_each_pair's_order": {"agree": 0, "disagree": 0, "too_close_to_tell": 1}, "mean_difference": 0.015, "mean_absolute_difference_as_percent_of_the_mean_size": 7.9, "mean_absolute_difference_in_changes_between_members_as_percent_of_their_mean_size": null}, "RPBE against r²SCAN+rVV10": {"on_each_member's_sign": {"agree": 0, "disagree": 2}, "on_each_pair's_order": {"agree": 0, "disagree": 0, "too_close_to_tell": 1}, "mean_difference": 0.27, "mean_absolute_difference_as_percent_of_the_mean_size": 142.1, "mean_absolute_difference_in_changes_between_members_as_percent_of_their_mean_size": null}}}, {"quantity": "the reaction energy, in eV", "methods_and_checks": ["Plane-wave PAW DFT on slabs in the DFT code, with no zero-point terms. A learned potential proposed the structures, r²SCAN+rVV10 converged them, and any other method is a single point on those. Where 17 saddles from the same search were set against experiments, mostly for small molecules on silicon and metals, r²SCAN+rVV10's energy from the gas was off by 0.38 eV on average (70% of their mean size), and too low in 16. Against seven measured activation energies of eliminations from silanes, halodisilanes and germanes in the gas, r²SCAN+rVV10 with zero-point terms was off by 0.18 eV on average (8%), and missed our mark on the changes between like reactions (0.28 eV off, or about 100% of their mean size). On those molecules ωB97M-V (7%) and CCSD(T) (5%) met our marks. The highest step of one atom's removal didn't predict the measured activation energies of eight whole etches of Si and SiO₂, and missed our mark. Three of those, all by halogens or their atoms, had a stage for which no path to a stable product was found, and the other five were off by 0.8 eV on average (about 80%). RPBE has no dispersion term, so can put a state that dispersion binds, as it does a large adsorbed molecule, far too high. The methods' agreement is therefore also counted without it."], "members": [{"member": "Cl₂", "note": "Its own record lists a doubt. A search for the etchant's first reaction there has a record of its own.", "r²SCAN+rVV10": -1.35, "HSE06-D3(BJ)": -1.21, "rev-vdW-DF2": -1.22, "RPBE": 0.13, "ωB97M-V": -1.44}, {"member": "HCl", "note": "Its own record lists a doubt.", "r²SCAN+rVV10": 0.42, "HSE06-D3(BJ)": 0.51, "rev-vdW-DF2": 0.43, "RPBE": 1.21, "ωB97M-V": 0.37}], "agreement": {"margin": 0.03, "all methods but RPBE": {"on_each_member's_sign": {"agree": 2, "disagree": 0}, "on_each_pair's_order": {"agree": 1, "disagree": 0}}, "all methods": {"on_each_member's_sign": {"agree": 1, "disagree": 1}, "on_each_pair's_order": {"agree": 1, "disagree": 0}}, "HSE06-D3(BJ) against r²SCAN+rVV10": {"on_each_member's_sign": {"agree": 2, "disagree": 0}, "on_each_pair's_order": {"agree": 1, "disagree": 0}, "mean_difference": 0.115, "mean_absolute_difference_as_percent_of_the_mean_size": 13.0, "mean_absolute_difference_in_changes_between_members_as_percent_of_their_mean_size": 2.8}, "rev-vdW-DF2 against r²SCAN+rVV10": {"on_each_member's_sign": {"agree": 2, "disagree": 0}, "on_each_pair's_order": {"agree": 1, "disagree": 0}, "mean_difference": 0.07, "mean_absolute_difference_as_percent_of_the_mean_size": 7.9, "mean_absolute_difference_in_changes_between_members_as_percent_of_their_mean_size": 6.8}, "ωB97M-V against r²SCAN+rVV10": {"on_each_member's_sign": {"agree": 2, "disagree": 0}, "on_each_pair's_order": {"agree": 1, "disagree": 0}, "mean_difference": -0.07, "mean_absolute_difference_as_percent_of_the_mean_size": 7.9, "mean_absolute_difference_in_changes_between_members_as_percent_of_their_mean_size": 2.3}, "RPBE against r²SCAN+rVV10": {"on_each_member's_sign": {"agree": 1, "disagree": 1}, "on_each_pair's_order": {"agree": 1, "disagree": 0}, "mean_difference": 1.14, "mean_absolute_difference_as_percent_of_the_mean_size": 128.2, "mean_absolute_difference_in_changes_between_members_as_percent_of_their_mean_size": 39.0}}}]}